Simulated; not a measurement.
{"material": "GaN with Ge on 18.8% of the cation sites and compensating vacancies on 6.25% of the cation sites, stress-free", "wanted": "its permittivity, stiffness and piezoelectric constants", "series": ["Wurtzites with 9 Ge on cation sites and 3 cation vacancies, in a cell of 48 formula units, stress-free: the host changes", "GaN with 9 X on cation sites and 3 cation vacancies, in a cell of 48 formula units, stress-free: the element X changes", "GaN with 3n Ge on cation sites and n cation vacancies, in a cell of 48 formula units, stress-free: the number n changes"], "method": "Plane-wave PAW DFT in our DFT code, at 0 K, in a neutral periodic cell of 48 formula units, Ga36Ge9N48, with a smooth cutoff centred at 570 eV (510 in HSE06). Structures were searched with the learned potential PET-MAD, and relaxed on the forces of r²SCAN+rVV10. The cations are in one fixed quasi-random arrangement. Vacancies and guest anions are on the lowest sites that a search of the stress-free phase found. The cell's a and c are relaxed, and it keeps its hexagonal shape. Values in r²SCAN, PBEsol, LDA and HSE06 are each relaxed again in that functional, on its own lattice. Gaps are between the last filled and the first empty level on four k-points that include Γ, after a search for lower electronic states. Optical permittivities and Born charges are by perturbation theory, on k-points that our DFT code refines. The ions' harmonic response, the stiffness and the Berry phases are by finite differences on a shifted 2×2×2 k-mesh, and in HSE06 on those four points.", "definitions": "Permittivities are relative and at fixed strain, stiffnesses are at fixed field, and piezoelectric constants are the proper ones. All are those of one domain, with no part from moving walls, hopping defects or a change of phase. Axis 3 is c, from a cation to the anion that it bonds along c, and the tensors are averaged about it. d33f = e33/C33 and e31f = e31 − e33·C13/C33 are a clamped film's, kt² = e33²/(e33² + ε₀·ε33·C33), and the sound speed is the longitudinal one at open circuit. The effective polar frequency is that at which one vibration with all the Born charges' strength would give the ions' part of the permittivity. The shifts are means along axis 3, for a field or a strain along it, and linearity is tested only there. Coordinations are Hoppe's effective ones.", "known_errors": ["Mean errors of r²SCAN+rVV10 against measurements at room temperature, with marks that were set beforehand: undoped wurtzites' stiffness, 5% on 15 values (mark 10%); undoped wurtzites' piezoelectric constants, 17% on 6 values (mark 20%); undoped wurtzites' static permittivity, 8% on 5 values (mark 15%); d33 in wurtzite alloys other than AlScN, 57% on 4 values (mark 30%), which misses; their gain in d33, 37% on 6 changes with doping (mark 50%); wurtzites' optical permittivity, 12% on 11 values (mark 10%) and 37% on 5 changes with doping (mark 50%), which misses.", "For GaN alone, the sizes were off by these amounts: static permittivity +0 to +1% (2 values); stiffness −2 to +5% (5 values); optical permittivity +1% (1 value).", "Most alloys' measured values are films' or resonators', and laboratories differ by up to about half, so that error may not all be the method's. Strained films, GaN's piezoelectric constants and hosts other than AlN, GaN and ZnO weren't checked against measurements.", "Against denser k-meshes, in three alloys, the semilocal permittivities, stiffnesses and e33 moved by 0.2% at most, and the shears' e by under 2%.", "In 8 polar cells VASP, along our DFT code's patterns of shifts, differed on average by 12.6% in the ions' part of ε33, 1.2% in e33 and 0.3% in C33.", "In 12 nitride alloys, the standard deviation between two or three quasi-random arrangements was 0 to 8% in e33, 1 to 12% in d33f and 0 to 5% in ε33."], "phases": {"wurtzite": {"static_permittivity_33": {"r²SCAN+rVV10": 10.81, "r²SCAN": 10.89, "PBEsol": 11.53, "LDA": 11.07, "HSE06": 10.54}, "static_permittivity_11": {"r²SCAN+rVV10": 9.74, "r²SCAN": 9.79, "PBEsol": 10.37, "LDA": 9.98, "HSE06": 9.41}, "optical_permittivity_33": {"r²SCAN+rVV10": 5.5, "r²SCAN": 5.48, "PBEsol": 6.01, "LDA": 5.81, "HSE06": 5.14}, "optical_permittivity_11": {"r²SCAN+rVV10": 5.36, "r²SCAN": 5.35, "PBEsol": 5.86, "LDA": 5.66, "HSE06": 5.03}, "e33_C_per_m2": {"r²SCAN+rVV10": 0.79, "r²SCAN": 0.72, "PBEsol": 0.75, "LDA": 0.82, "HSE06": 0.76}, "e31_C_per_m2": {"r²SCAN+rVV10": -0.43, "r²SCAN": -0.39, "PBEsol": -0.42, "LDA": -0.45, "HSE06": -0.41}, "e15_C_per_m2": {"r²SCAN+rVV10": -0.3, "r²SCAN": -0.27, "PBEsol": -0.29, "LDA": -0.31, "HSE06": -0.28}, "d33_pm_per_V": {"r²SCAN+rVV10": 2.9, "r²SCAN": 2.7, "PBEsol": 3.0, "LDA": 3.1, "HSE06": 2.8}, "d31_pm_per_V": {"r²SCAN+rVV10": -1.5, "r²SCAN": -1.4, "PBEsol": -1.6, "LDA": -1.6, "HSE06": -1.4}, "d15_pm_per_V": {"r²SCAN+rVV10": -3.4, "r²SCAN": -3.1, "PBEsol": -3.5, "LDA": -3.6, "HSE06": -3.1}, "d33f_pm_per_V": {"r²SCAN+rVV10": 2.2, "r²SCAN": 2.04, "PBEsol": 2.25, "LDA": 2.29, "HSE06": 2.14}, "e31f_C_per_m2": {"r²SCAN+rVV10": -0.61, "r²SCAN": -0.56, "PBEsol": -0.6, "LDA": -0.65, "HSE06": -0.59}, "thickness_coupling_kt2_percent": {"r²SCAN+rVV10": 1.8, "r²SCAN": 1.5, "PBEsol": 1.6, "LDA": 1.9, "HSE06": 1.7}, "C33_GPa": {"r²SCAN+rVV10": 357, "r²SCAN": 353, "PBEsol": 335, "LDA": 357, "HSE06": 355}, "C11_GPa": {"r²SCAN+rVV10": 327, "r²SCAN": 324, "PBEsol": 305, "LDA": 324, "HSE06": 330}, "C12_GPa": {"r²SCAN+rVV10": 118, "r²SCAN": 115, "PBEsol": 110, "LDA": 118, "HSE06": 116}, "C13_GPa": {"r²SCAN+rVV10": 85, "r²SCAN": 83, "PBEsol": 80, "LDA": 87, "HSE06": 85}, "C44_GPa": {"r²SCAN+rVV10": 88, "r²SCAN": 89, "PBEsol": 83, "LDA": 87, "HSE06": 92}, "sound_speed_along_c_km_per_s": {"r²SCAN+rVV10": 7.83, "r²SCAN": 7.81, "PBEsol": 7.61, "LDA": 7.76, "HSE06": 7.84}, "gap_eV": {"r²SCAN+rVV10": 1.57, "r²SCAN": 1.55, "PBEsol": 1.1, "LDA": 1.3, "HSE06": 2.48}, "lattice_constants_A": {"r²SCAN+rVV10": [3.167, 5.159], "r²SCAN": [3.175, 5.171], "PBEsol": [3.174, 5.172], "LDA": [3.146, 5.128], "HSE06": [3.176, 5.164]}, "what_explains_them_in_r²SCAN+rVV10": {"c_over_a": 1.629, "mean_u": 0.3774, "least_and_most_buckling_of_a_column_A": [0.49, 0.73], "volume_per_cation_site_A3": 22.41, "density_g_per_cm3": 5.921, "by_element": {"Ga": {"coordination": 3.9, "bond_A": 1.938, "bader_charge_e": 1.68, "born_charge_11_33_e": [2.66, 2.8], "shift_against_N_pm_per_MV_per_cm": 0.26, "shift_against_N_pm_per_percent_of_strain": 0.88}, "Ge": {"coordination": 3.9, "bond_A": 1.86, "bader_charge_e": 2.08, "born_charge_11_33_e": [3.14, 3.22], "shift_against_N_pm_per_MV_per_cm": 0.2, "shift_against_N_pm_per_percent_of_strain": 0.55}, "N": {"coordination": 3.7, "bond_A": 1.92, "bader_charge_e": -1.65, "born_charge_11_33_e": [-2.58, -2.7]}}, "largest_shear_stress_that_the_held_shape_leaves_GPa": 0.5, "vacancies'_and_guest_anions'_sites": [{"what": "cation vacancy", "bonded_sites": ["N", "N", "N", "N"], "nearest_dopant_A": 3.2, "nearest_vacancy_A": 4.5}, {"what": "cation vacancy", "bonded_sites": ["N", "N", "N", "N"], "nearest_dopant_A": 3.2, "nearest_vacancy_A": 4.5}, {"what": "cation vacancy", "bonded_sites": ["N", "N", "N", "N"], "nearest_dopant_A": 3.2, "nearest_vacancy_A": 5.5}], "effective_polar_frequency_11_33_per_cm": [543, 514], "ions'_part_of_the_permittivity_33": {"linear": 5.32, "between fields of ±1 MV/cm": 5.32}, "with_the_ions_clamped": {"e33_C_per_m2": -0.8, "C33_GPa": 461}, "ions'_part_of_e33_C_per_m2": {"linear": 1.59, "between strains of ±0.5%": 1.59}}}}, "changes": {"from": "GaN, stress-free", "the wurtzite phase's static permittivity along c": {"r²SCAN+rVV10": 0.27, "r²SCAN": 0.26, "PBEsol": 0.34, "LDA": 0.37, "HSE06": 0.26, "methods_agree_on_the_sign": "yes"}, "the wurtzite phase's e33, in C/m²": {"r²SCAN+rVV10": 0.0, "r²SCAN": -0.01, "PBEsol": 0.0, "LDA": 0.01, "HSE06": -0.01, "methods_agree_on_the_sign": "too close to tell"}, "the wurtzite phase's d33 with its plane clamped, in pm/V": {"r²SCAN+rVV10": 0.24, "r²SCAN": 0.22, "PBEsol": 0.29, "LDA": 0.31, "HSE06": 0.22, "methods_agree_on_the_sign": "yes"}, "the wurtzite phase's thickness coupling kt², in %": {"r²SCAN+rVV10": 0.2, "r²SCAN": 0.1, "PBEsol": 0.1, "LDA": 0.2, "HSE06": 0.1, "methods_agree_on_the_sign": "too close to tell"}, "the wurtzite phase's C33, in GPa": {"r²SCAN+rVV10": -47, "r²SCAN": -46, "PBEsol": -47, "LDA": -52, "HSE06": -46, "methods_agree_on_the_sign": "yes"}}, "r²SCAN+rVV10_structure_of_the_wurtzite_phase": {"cell_A": [[9.502, 0.0, 0.0], [0.0, 10.972, 0.0], [0.0, 0.0, 10.319]], "fractional_positions": {"Ga": "0.0051 0.9963 0.0029; 0.1652 0.2494 0.0031; 0.0011 0.1635 0.2512; 0.1647 0.4170 0.2524; 0.0003 0.9993 0.5002; 0.1659 0.2494 0.5003; 0.9993 0.1642 0.7522; 0.1606 0.4156 0.7513; 0.9986 0.5048 0.9973; 0.0025 0.6687 0.2480; 0.1753 0.9145 0.2445; 0.9930 0.5024 0.5006; 0.1666 0.7484 0.4947; 0.9983 0.6666 0.7562; 0.1671 0.9150 0.7543; 0.5004 0.2496 0.0022; 0.3359 0.1637 0.2487; 0.5009 0.4187 0.2540; 0.5024 0.2524 0.4989; 0.3314 0.1677 0.7519; 0.3281 0.5051 0.9978; 0.4954 0.7491 0.0013; 0.5037 0.7516 0.4938; 0.5002 0.9178 0.7450; 0.8340 0.2501 0.0017; 0.6642 0.1645 0.2500; 0.6631 0.9981 0.4954; 0.8329 0.2518 0.4983; 0.6690 0.1665 0.7490; 0.8303 0.4172 0.7494; 0.6685 0.5042 0.9952; 0.8367 0.7479 0.9982; 0.8297 0.9172 0.2501; 0.8297 0.7485 0.4978; 0.6668 0.6644 0.7504; 0.8320 0.9157 0.7482", "Ge": "0.3284 0.0001 0.0038; 0.3366 0.9980 0.4991; 0.5065 0.4190 0.7511; 0.3332 0.6670 0.2459; 0.3389 0.4963 0.4965; 0.3350 0.6694 0.7532; 0.6683 0.0006 0.0049; 0.8364 0.4165 0.2550; 0.6642 0.6694 0.2540", "N": "0.0017 0.9959 0.1911; 0.1667 0.2524 0.1919; 0.0020 0.1649 0.4395; 0.1709 0.4210 0.4440; 0.0006 0.9972 0.6889; 0.1665 0.2502 0.6891; 0.9985 0.1664 0.9410; 0.1661 0.4153 0.9384; 0.9956 0.4988 0.1893; 0.1739 0.7463 0.2085; 0.9989 0.6679 0.4388; 0.1739 0.9189 0.4415; 0.9987 0.4999 0.6875; 0.1738 0.7455 0.6861; 0.9906 0.6632 0.9358; 0.1736 0.9316 0.9338; 0.3242 0.0077 0.1776; 0.5007 0.2537 0.1886; 0.3334 0.1603 0.4413; 0.4835 0.4108 0.4354; 0.3321 0.0029 0.6844; 0.4990 0.2565 0.6917; 0.3358 0.1649 0.9398; 0.4974 0.4144 0.9360; 0.3301 0.5029 0.1882; 0.4988 0.7261 0.1843; 0.3361 0.6579 0.4361; 0.4929 0.9187 0.4538; 0.3378 0.5013 0.6849; 0.4951 0.7477 0.6875; 0.3468 0.6599 0.9249; 0.4995 0.9231 0.9400; 0.6813 0.0086 0.1778; 0.8335 0.2560 0.1907; 0.6658 0.1668 0.4384; 0.8491 0.4089 0.4280; 0.6663 0.0014 0.6884; 0.8342 0.2494 0.6879; 0.6660 0.1619 0.9388; 0.8318 0.4136 0.9401; 0.6742 0.5011 0.1910; 0.8278 0.7472 0.1888; 0.6659 0.6793 0.4276; 0.8342 0.9186 0.4381; 0.6618 0.4982 0.7033; 0.8314 0.7499 0.6862; 0.6649 0.6719 0.9397; 0.8282 0.9193 0.9387"}}, "run_times": ["one phase's search with PET-MAD, and its r²SCAN+rVV10 relaxations in our DFT code, 2 runs (93 atoms): 737 to 1,417 s each on 8 vCPUs (AMD EPYC).", "r²SCAN+rVV10 relaxations and responses to fields and strains, for 1 phase, in our DFT code (93 atoms): 104 s on one H200.", "the phases relaxed again in r²SCAN, in our DFT code, with steps from PET-MAD (93 atoms): 72 s on 8 vCPUs (AMD EPYC).", "r²SCAN relaxations and responses to fields and strains, for 1 phase, in our DFT code (93 atoms): 82 s on one H200.", "the phases relaxed again in PBEsol, in our DFT code, with steps from PET-MAD (93 atoms): 48 s on 8 vCPUs (AMD EPYC).", "PBEsol relaxations and responses to fields and strains, for 1 phase, in our DFT code (93 atoms): 77 s on one H200.", "the phases relaxed again in LDA, in our DFT code, with steps from PET-MAD (93 atoms): 38 s on 8 vCPUs (AMD EPYC).", "LDA relaxations and responses to fields and strains, for 1 phase, in our DFT code (93 atoms): 57 s on one H200.", "HSE06 relaxations and responses to fields and strains, for 1 phase, in our DFT code (93 atoms): 199 s on one H200."]}